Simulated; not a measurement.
{"formula": "BaPd6Al12", "space_group": "R-3m", "property": "orbital make-up of the electronic states", "method": {"name": "r²SCAN, with Löwdin's projections of the states", "program": "our DFT code", "known_error": "In our tests on 61 crystals, our DFT code and VASP agreed within 0.05 eV on a centre and 1 point on a share nine times in ten, but another choice of orbitals often changes a share by 10 to 60% of itself, and typically moves a centre by 0.1 eV, or by 0.3 for an early metal's d and 0.7 for a metal's p."}, "notes": ["Our DFT code projects the states on free atoms' orbitals, made orthogonal by Löwdin's method, and our own script averages over energy, so counts and shares are approximate.", "A shell's centre is the mean energy of the middle 80% of its filled states, over all its element's atoms, and its marks are the means around their 10% and 90% points. Its count includes its share of the bonds, so a formally empty shell has one too.", "Energies are from the Fermi level, and states are counted down to −12 eV, or −17 for Ba 5p and Al 3p. A shell may have gaps between its marks, so its centre is a mean and needn't be a level. Weight in a distant band can pull a mark far out, and the centre too.", "Densities of states are of both spins, and are converged to about 5%, except beside narrow peaks and in dips. Those at the Fermi level are averaged over about 0.1 eV, so beside a steep edge they take in its tail.", "The rest of the states lies in shells that aren't named, such as most elements' outer s, or in no orbital, as between the atoms. Most metals' empty p shells aren't projected on, so their neighbours' counts and shares take in part of that weight.", "The empty d shell of Ba is projected on for the shares, and not for the counts.", "The d shell of Ba is wide enough to take in part of the neighbours' states, so its weight at the Fermi level can be too high.", "These states are calculated without spin–orbit coupling, which would split Ba 5p."], "values": {"filled_shells": {"Ba 5p": {"electrons_per_atom": 5.9, "centre_eV": -13.99, "lower_mark_eV": -14.2, "upper_mark_eV": -12.8}, "Pd 4d": {"electrons_per_atom": 9.3, "centre_eV": -4.62, "lower_mark_eV": -6.1, "upper_mark_eV": -3.1}, "Al 3p": {"electrons_per_atom": 2.2, "centre_eV": -3.88, "lower_mark_eV": -7.9, "upper_mark_eV": -0.9}}, "states_at_the_fermi_level_per_eV_per_atom": 0.25, "mean_states_per_eV_per_atom_in_ranges_from_the_fermi_level": {"−1.5 to 0 eV": 0.26, "−0.3 to 0 eV": 0.19, "0 to 0.3 eV": 0.37, "0 to 1.5 eV": 0.33}, "shares_at_the_fermi_level_percent": {"Al 3p": 55, "Pd 4d": 15, "Ba 5d": 7, "the rest": 23}, "states_at_the_fermi_level_per_eV_per_atom_of_its_element": {"Ba 5d": 0.33, "Pd 4d": 0.12, "Al 3p": 0.22}}, "structure": {"cell": {"a": 11.424, "c": 8.787}, "sites": [["Ba", "3a", 0, 0, 0], ["Pd", "18h", 0.1414, 0.8586, 0.5853], ["Al", "18g", 0.382, 0, 0.5], ["Al", "18h", 0.0881, 0.9119, 0.3266]], "relaxed_in": "r²SCAN", "starting_structure": "a calculated one from the Alexandria database"}, "ground_state": {"method": "r²SCAN", "program": "our DFT code", "energy_above_hull_meV_per_atom": 59, "magnetic_order": "none"}, "notes_on_the_results": {"notes": ["Within 1.5 eV of the Fermi level the density of states, per eV and atom and averaged over about 0.1 eV, is highest (0.42) at −1.45 eV. Within 1.5 eV of the Fermi level it is lowest (0.20) at −0.25 eV."]}, "run_times": {"this_property": ["Our DFT code, r²SCAN single point with density of states, 2 runs (19 atoms, 6×6×6 k-mesh, 10×10×10 k-mesh for the density of states): 28 to 29 s each on 16 vCPUs (AMD EPYC).", "Of these, the runs added for the analysis of the shells (methods run: r²SCAN) used 7.5 vCPU-minutes.", "Of these, the runs added for the analysis of the Fermi level (methods run: r²SCAN) used 7.7 vCPU-minutes.", "A calculation may also rest on runs that weren't added for it."]}}